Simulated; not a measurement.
{"formula": "SrCo6S8", "space_group": "R-3", "property": "relaxed structure and formation energy", "method": {"name": "r²SCAN", "program": "dft", "known_error": "On magnetic metals in our tests, it missed measured formation enthalpies by 0.08 eV per atom and volumes by 2% on average. Its competing phases and elements may have used any of our builds. Put on one zero, their energies agreed within 0.13 meV per atom in nine of ten, but about one magnetic run in fifty ended in another state."}, "notes": ["A learned potential took the relaxation's first steps, and DFT finished it. No distortion of lower symmetry was looked for, except any that an order of spins or orbitals brings, so the crystal may be unstable against one.", "The hull is built from a list of measured and predicted phases of these elements, in the same method. Most of those were relaxed by a learned potential and then loosely by DFT, which in a few left the potential's cell as it was.", "In our tests the cohesive energies of 22 transition metals missed by 0.4 eV per atom on average, and a compound carries its elements' errors in proportion.", "The states at the Fermi level are averaged over about 0.1 eV.", "A label such as S1 counts that element's sites, in the structure's order.", "Our list of phases has no other structure of this formula, so none was compared.", "Without a U, r²SCAN can turn an insulating sulfide or selenide with moments into a metal, as r²SCAN did GaV₄S₈ in our tests, though most such metals had no gap in HSE06 either.", "r²SCAN can give a metal moments that are too large, or that the real one lacks, and can choose the wrong order."], "caution": "Some of these results are doubtful; see the notes after them.", "values": {"formation_energy_eV_per_atom": -0.644, "energy_above_hull_meV_per_atom": 141, "cohesive_energy_eV_per_atom": 4.23, "band_gap_eV": 0.0, "states_at_fermi_level_per_eV_per_atom": 0.52, "unenhanced_sommerfeld_coefficient_mJ_per_K2_per_mol_of_atoms": 1.22, "density_g_per_cm3": 4.76, "volume_Å3_per_atom": 16.22, "magnetic_order": "antiferromagnetic", "kind_of_order_is_decided_in_this_method": true, "net_moment_μB_per_formula_unit": 0.0, "dimensions_of_bonding": 3, "is_polar": false, "nearest_neighbours_Å": {"Co–S": 2.17, "Sr–S": 2.85}, "neighbours": {"Sr": "8 S (2 at 2.85 and 6 at 3.10 Å) [SrS₈ cube]", "Co": "5 S at 2.17 to 2.31 Å and 1 Co at 2.79 Å [CoS₅ square pyramid]", "S1": "3 Co at 2.17 Å and 1 Sr at 2.85 Å", "S2": "4 Co at 2.24 to 2.31 Å and 1 Sr at 3.10 Å"}, "shortest_distances_of_other_pairs_Å": {"Sr–Co": 3.85}, "lowest_mixture_of_other_formulas": [{"formula": "Co3S4", "space_group": "Fd-3m", "share_of_atoms": 0.467, "formation_energy_eV_per_atom": -0.541, "structure_is_from": "the Materials Project"}, {"formula": "CoS", "space_group": "F-43m", "share_of_atoms": 0.4, "formation_energy_eV_per_atom": -0.51, "structure_is_from": "our own calculations"}, {"formula": "SrS", "space_group": "Fm-3m", "share_of_atoms": 0.133, "formation_energy_eV_per_atom": -2.464, "structure_is_from": "the Materials Project"}], "energy_above_that_mixture_meV_per_atom": 141}, "structure": {"cell": {"a": 8.8, "c": 10.882}, "sites": [["Sr", "3a", 0, 0, 0], ["Co", "18f", 0.0159, 0.199, 0.3881], ["S", "6c", 0, 0, 0.2621], ["S", "18f", 0.029, 0.3935, 0.2472]], "relaxed_in": "r²SCAN", "before_relaxation": {"source": "a calculated one from the Alexandria database", "space_group": "R-3", "cell": {"a": 8.739, "c": 10.858}, "sites": [["Sr", "3a", 0, 0, 0], ["Co", "18f", 0.0165, 0.1988, 0.3869], ["S", "6c", 0, 0, 0.2602], ["S", "18f", 0.0275, 0.3913, 0.2468]]}}, "notes_on_the_results": {"notes": ["Through its 8 S, Sr shares edges with 6 Co, and corners with 18 Co. Through its 5 S, Co shares edges with 1 Sr and 5 Co, and corners with 3 Sr and 4 Co (Co–S–Co 125 to 139°).", "The formation energy is relative to fcc Sr (ferromagnetic in r²SCAN, unlike the real metal; the moments lower that metal by about 8 meV per Sr atom), ferromagnetic fcc Co (lower in r²SCAN than its usual form) and orthorhombic S₈.", "In its magnetic order, a distortion shifts atoms by up to 0.01 Å, which is averaged out in the structure that is given."]}, "run_times": {"relaxation_and_ground_state": ["The learned potential PET-OMat, first guess at the structure, which DFT may not use (15 atoms): 11 s on 4 vCPUs (Intel Xeon).", "r²SCAN single point, 2 runs (15 atoms): 13 s (128 k-points, light settings) and 26 s (54 k-points, spin-polarised) on 4 vCPUs (Intel Xeon).", "r²SCAN single point, 27 runs (spin-polarised): from 5 s (15 atoms, 128 k-points, light settings) to 3.5 min (30 atoms, 216 k-points) on 16 vCPUs, summing to 20 min.", "r²SCAN relaxation, 9 runs (spin-polarised): from 29 s (15 atoms, 128 k-points, 15 steps) to 2.8 min (30 atoms, 98 k-points, 7 steps) on 16 vCPUs, summing to 12 min.", "r²SCAN single point with band energies (30 atoms, 6×6×6 k-mesh, bands at 260 k-points, spin-polarised): 4.2 min on 16 vCPUs (Intel Xeon).", "Together these used 9.7 vCPU-hours."]}}